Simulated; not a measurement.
{"formula": "La2PdTe3", "space_group": "Pnma", "property": "electric field gradients and quadrupole couplings", "method": {"name": "r²SCAN+rVV10", "program": "dft", "known_error": "In our tests on 74 crystals, 83 quadrupole couplings of various elements lay typically 10% from the measured ones, and within 25% four times in five, though small ones can be far off."}, "notes": ["The gradients are for atoms at rest. Vzz is the tensor's principal value of largest size. A coupling is the size of eQVzz/h, for the isotope's tabulated quadrupole moment Q (Stone, IAEA, INDC(NDS)-0833, 2021). A site's number counts its element's sites in the structure's order.", "Spin–orbit coupling is left out, which can move the gradients at and beside Te. In our tests it moved some heavy elements' by next to nothing, and Bi's in Bi₂Se₃ by over half.", "The remaining notes are on the crystal's structure and ground state.", "Without spin–orbit coupling, a narrow gap in r²SCAN+rVV10 of a compound of Sb, Te, Hg or Tl can be too wide as well as too narrow."], "caution": "The crystal's structure or ground state is in some doubt; see the notes after the results.", "values": {"sites": {"La1": {"Vzz_1e21_V_per_m2": -0.9, "asymmetry": 0.38, "Vzz_axis": "at 69° to its shortest bond (to Te)", "isotope": "139La", "quadrupole_coupling_size_MHz": 4.5, "highest_NQR_line_MHz": 0.951}, "La2": {"Vzz_1e21_V_per_m2": 5.3, "asymmetry": 0.79, "Vzz_axis": "towards a neighbouring Te", "isotope": "139La", "quadrupole_coupling_size_MHz": 26.4, "highest_NQR_line_MHz": 5.28}, "Pd": {"Vzz_1e21_V_per_m2": null}, "Te1": {"Vzz_1e21_V_per_m2": -4.43, "asymmetry": 0.65}, "Te2": {"Vzz_1e21_V_per_m2": -17.0, "asymmetry": 0.46}, "Te3": {"Vzz_1e21_V_per_m2": 13.7, "asymmetry": 0.32}}}, "structure": {"cell": {"a": 12.675, "b": 4.507, "c": 12.312}, "sites": [["La", "4c", 0.031, 0.25, 0.1867], ["La", "4c", 0.2002, 0.25, 0.4903], ["Pd", "4c", 0.2866, 0.25, 0.7531], ["Te", "4c", 0.1171, 0.25, 0.9355], ["Te", "4c", 0.2975, 0.25, 0.1841], ["Te", "4c", 0.4575, 0.25, 0.8785]], "relaxed_in": "r²SCAN+rVV10", "starting_structure": "a calculated one from the Alexandria database"}, "ground_state": {"method": "r²SCAN+rVV10", "program": "dft", "energy_above_hull_meV_per_atom": 0, "magnetic_order": "none"}, "notes_on_the_results": {"notes": ["In 10²¹ V/m², Vzz comes out as +10.1 (asymmetry 0.06) at Pd. That isn't given as a value, since it's what is left of large parts that cancel, on which our codes have disagreed.", "The remaining notes are on the crystal's structure and ground state.", "The ground state's band edges weren't searched for again with spin–orbit coupling, so its gap with that may be too wide."]}, "run_times": {"this_property": ["r²SCAN+rVV10 single point with electric field gradients (24 atoms, 72 k-points): 23 s on 16 vCPUs (Intel Xeon)."]}}